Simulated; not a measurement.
{"formula": "PaPuCl5", "space_group": "P2_1/m", "property": "orbital make-up of the electronic states", "method": {"name": "r²SCAN+rVV10, with Löwdin's projections of the states", "program": "our DFT code", "known_error": "In our tests on 61 crystals, our DFT code and VASP agreed within 0.05 eV on a centre and 1 point on a share nine times in ten, but another choice of orbitals often changes a share by 10 to 60% of itself, and typically moves a centre by 0.1 eV, or by 0.3 for an early metal's d and 0.7 for a metal's p."}, "notes": ["Our DFT code projects the states on free atoms' orbitals, made orthogonal by Löwdin's method, and our own script averages over energy, so counts and shares are approximate.", "A shell's centre is the mean energy of the middle 80% of its filled states, over all its element's atoms, and its marks are the means around their 10% and 90% points. Its count includes its share of the bonds, so a formally empty shell has one too.", "In reality the 5f states of Pa and Pu are much changed by spin–orbit coupling and by correlation, which are left out, so their figures are only a rough guide.", "The shares of the highest filled and the lowest empty state are means over any states that are degenerate with them. Those within 0.3 eV can differ, since a flatter band nearby can outweigh that state.", "The rest of the states lies in shells that aren't named, such as most elements' outer s, or in no orbital, as between the atoms. Most metals' empty p shells aren't projected on, so their neighbours' counts and shares take in part of that weight.", "The d shells of Pa and Pu are wide enough to take in part of the neighbours' states, so their weight in the filled states can be too high.", "The remaining notes are on the crystal's structure and ground state.", "Few compounds of Pa have been made, so a missing competing phase is likelier than usual.", "A partly filled 5f shell has several states in r²SCAN, and a calculation can end in one that is up to 0.1 eV per atom above the lowest, with another gap and another ranking of the magnetic orders.", "The ground state's moments on protactinium and plutonium are the spins alone, without the orbital moments that spin–orbit coupling brings. The real moments on protactinium and plutonium, and their order, may be quite different, or they may vanish.", "The ground state's two gaps alone don't show whether spin–orbit coupling has inverted the bands.", "r²SCAN+rVV10 can choose the wrong magnetic order, or give one to a crystal that really has none."], "caution": "The crystal's structure or ground state is in some doubt; see the notes after the results.", "structure": {"cell": {"a": 7.415, "b": 3.927, "c": 12.46, "beta": 88.96}, "sites": [["Pa", "2e", 0.0782, 0.25, 0.1646], ["Pu", "2e", 0.5813, 0.25, 0.6609], ["Cl", "2e", 0.1702, 0.25, 0.7729], ["Cl", "2e", 0.1424, 0.25, 0.3829], ["Cl", "2e", 0.4533, 0.25, 0.172], ["Cl", "2e", 0.6464, 0.25, 0.4298], ["Cl", "2e", 0.8135, 0.25, 0.9912]], "relaxed_in": "r²SCAN+rVV10", "starting_structure": "a calculated one from the Alexandria database"}, "values": {"filled_shells": {"Pa 6d": {"electrons_per_atom": 1.8, "centre_eV": -4.98, "lower_mark_eV": -7.0, "upper_mark_eV": -0.8}, "Pa 5f": {"electrons_per_atom": 2.0, "centre_eV": -0.92, "lower_mark_eV": -5.4, "upper_mark_eV": -0.1}, "Pu 6d": {"electrons_per_atom": 1.4, "centre_eV": null, "lower_mark_eV": null, "upper_mark_eV": -0.8}, "Pu 5f": {"electrons_per_atom": 5.5, "centre_eV": -0.82, "lower_mark_eV": -2.1, "upper_mark_eV": -0.2}, "Cl 3p": {"electrons_per_atom": 5.2, "centre_eV": -5.42, "lower_mark_eV": -6.7, "upper_mark_eV": -4.4}}, "shares_within_0.3_eV_of_the_valence_band_top_percent": {"Pu 5f": 55, "Pa 5f": 37, "Cl 3p": 3, "Pa 6d": 2, "Pu 6d": 2, "the rest": 1}, "shares_within_0.3_eV_of_the_conduction_band_bottom_percent": {"Pu 5f": 57, "Pa 5f": 33, "Cl 3p": 4, "Pa 6d": 3, "Pu 6d": 2, "the rest": 1}, "shares_of_the_highest_filled_state_percent": {"Pa 5f": 53, "Pu 5f": 41, "Cl 3p": 4, "Pu 6d": 1, "Pa 6d": 1}, "shares_of_the_lowest_empty_state_percent": {"Pa 5f": 47, "Pu 5f": 46, "Pa 6d": 3, "Cl 3p": 3, "Pu 6d": 1, "the rest": 1}, "other_spins_edge_below_the_valence_band_top_eV": 3.84, "other_spins_edge_above_the_conduction_band_bottom_eV": 0.2, "top_and_bottom_have_opposite_spins": false}, "ground_state": {"method": "r²SCAN+rVV10", "program": "our DFT code", "energy_above_hull_meV_per_atom": 46, "magnetic_order": "ferromagnetic", "kind_of_order_is_decided_in_this_method": false}, "notes_on_the_results": {"notes": ["Part of Pu 6d lies far down, among the s bands, which pull its lower mark down to −11.2 eV, and can pull its centre too, which comes out at −5.24 eV, so neither is given as a value.", "Energies are from the valence-band top, and states are counted down to −12 eV, or −17 for Pa 6d, Pu 6d and Cl 3p. A shell may have gaps between its marks, so its centre is a mean and needn't be a level. Weight in a distant band can pull a mark far out, and the centre too.", "The remaining notes are on the crystal's structure and ground state.", "The crystal's strongest bonds, judged by their lengths, formed layers before its relaxation, and now form a three-dimensional network.", "The magnetic order is undecided, since the runs disagree on how the lowest states rank.", "The magnetic order is in doubt, since the runs that ranked the orders may have filled the orbitals differently.", "An earlier run with moments ended about 48 meV per atom below the ground state that is given, in a state of the electrons that the final runs didn't find again. So the crystal's energy is probably too high by about that, and the differences between its magnetic orders are in doubt.", "r²SCAN puts the filled 5f levels of protactinium and plutonium too high and the empty ones too low, so the real gap may be much wider than r²SCAN's, as it was by 1.5 to 2 eV in our tests of three dioxides."]}, "run_times": {"this_property": ["Our DFT code, r²SCAN+rVV10 single point with density of states (14 atoms, 96 k-points, 560-point k-mesh for the density of states, spin-polarised): 3.8 min on 16 vCPUs (Intel Xeon)."]}}